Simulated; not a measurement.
{"step": "RhCl(PF3)2* → Rh(PF3)2* + Cl*", "covered_by": "Zn*, 25 in the cell, or 15.9 a nm²", "face": "Rh(111)", "about": "Part of a network of reactions for the thermal atomic layer deposition of Rh on itself. The slab was cut from the crystal at rev-vdW-DF2's lattice (a = 3.811 Å), and is 6.6 Å thick, with its lowest 50% of atoms held. In rev-vdW-DF2's tests of this slab with Cl, CO and an adatom, a finer k-mesh than the energies' moved an energy of adsorption by up to 0.01 eV (0.6%), a wider cell (where the site was the same) by 0.04 eV (2.1%), and more held layers by 0.06 eV (3.0%), where the percentages are of those energies' mean size. The clean slab has no moment in rev-vdW-DF2, but r²SCAN+rVV10 has a magnetic state that is 3 meV an atom lower, which isn't used.", "method": "Plane-wave PAW DFT in our DFT code. rev-vdW-DF2 made the structures and vibrations, from starts that learned potentials proposed, and r²SCAN+rVV10, optB88-vdW and RPBE are single points on those structures. optB88-vdW is close kin to rev-vdW-DF2, so their agreement shows little. RPBE has no dispersion, so it binds large fragments too weakly, to the slab and to each other. A star marks what is adsorbed. Energies are electronic, with no zero-point energy unless they say so. PET-MAD ran with D3 dispersion. The slab is Rh100, with its lowest 50 atoms held, in a cell of 1.57 nm² by 27.5 Å, with a dipole correction. Its k-mesh is 2×2 shifted for structures and 3×3 for energies, which are extrapolated from a Gaussian smearing of 0.2 eV. Each energy had a search for lower electronic states. rev-vdW-DF2's also tested for a magnet, and the other methods have spin only where it found one. In a bond or a structure the slab's atoms are marked (s) and the layer's (l), and z is from the slab's highest atom under the layer alone. Atoms count as bonded within 1.22 times the sum of their covalent radii plus 0.1 Å, and hollows of different stacking aren't told apart. Wavenumbers are with the slab held still, so by the reduced mass the stretch of a bond to one of its atoms is too low, by up to about half where that atom is much the lighter. The layer is held still too, so the stretch of a heavy atom's bond to one of its light atoms can be several times too low. The layer serves as the surface. Its atoms stay near their places in the lowest arrangement found in which all touch the slab, and none of the slab's moves by over about 1.8 Å. Each energy is taken against that layer alone. Whatever the equation names is added to the whole layer. Whether such a layer would form, or last at a process's temperature, isn't tested here. Each reactant and product is at its lowest found, in a cell of its own with the whole layer.", "the_layer_alone_in_rev-vdW-DF2": {"copies_by_their_bonds": {"Zn to 3 Rh": 25}, "contacts_of_bonding_length_between_copies": {"Zn–Zn": 75}}, "search": "The learned potential PET-MAD began 18 scans and 40 guesses with the bonds half made, and refined the lowest. DFT tried 3 of its lowest paths, and a lower one may exist. Moves between sites are taken to be faster than the step.", "known_errors": ["Against 15 barriers of small molecules on Ru, Rh, Ir and NiAl, derived from measurements (three are those of functionals that match molecular beams, one of them RPBE), the mean absolute error was 0.41 eV (46% of the mean size) in rev-vdW-DF2, 0.50 (55%) in r²SCAN+rVV10, 0.35 (39%) in optB88-vdW and 0.16 (18%) in RPBE. On average rev-vdW-DF2 put the 7 from the gas 0.56 eV (77%) too low, the 5 splittings on the surface 0.29 eV (31%) too low and the 3 recombinations 0.28 eV (22%) too high. In rev-vdW-DF2, 29 differences between them of over 0.2 eV (0.87 on average) were 58% off, and 86% had the right sign. So rev-vdW-DF2 missed our pass mark (0.2 eV and 25%, with differences under 50% off and 85% right in sign). RPBE met it. Trends between faces are barely tested. No measured case had a halogen, a precursor or a large ligand, or was on Mo or a silicide.", "In all 26 whole reactions that were checked against tabulated enthalpies (of metal halides, carbonyls and RuO₄), all four methods put the way from the gaseous precursor to the film too far uphill, by a mean 1.6 to 1.9 eV a molecule (47% to 57% of the mean size). Their spread doesn't show this error, and how it's shared among the steps is unknown.", "That check is of clean faces. Among spectators only two values were checked, water's binding among O on Ru and CO's barrier to burning among O on Rh (with 0.44 of a layer, against the measured 0.5), and the mean absolute error was 0.18 eV (20% of the mean size) in rev-vdW-DF2, 0.33 (37%) in r²SCAN+rVV10, 0.18 (21%) in optB88-vdW and 0.27 (30%) in RPBE. These are too few for a pass.", "A lower arrangement may exist. A fragment that is no step's reactant has seldom had such a start.", "Of 161 random states and tops on covered faces, a search twice as long from another seed found one lower by over 0.1 eV for 29 (18%), by 1.12 eV at most, and only a higher one for 25. It found one for 1 of the 2 that had none.", "In 14 random cases with no spin in the narrower cells, VASP's r²SCAN+rVV10 gave the saddles' heights over their two ends within 0.008 eV of this program's on average (1.0% of their mean size), and 0.04 eV at worst."], "outcome": "The top is a saddle that was converged on DFT's forces, with a negative curvature along its mode. DFT relaxations from its two sides gave the structures before and after it. Those could stop at 0.05 eV/Å, so either may be a shelf and no true minimum.", "top_above_the_reactants_eV": {"covered": {"rev-vdW-DF2": 0.11, "r²SCAN+rVV10": 0.07, "optB88-vdW": 0.1, "RPBE": 0.06, "range": "0.05 eV, of values near zero (0.04 eV without RPBE)"}, "clean": {"rev-vdW-DF2": 0.07, "r²SCAN+rVV10": 0.2, "optB88-vdW": 0.06, "RPBE": -0.13}}, "top_above_the_free_molecule_eV": {"covered": {"rev-vdW-DF2": -2.5, "r²SCAN+rVV10": -2.85, "optB88-vdW": -2.66, "RPBE": -1.09, "range": "1.76 eV, 77% of their mean size (0.35 eV without RPBE)", "signs": "agree"}, "clean": {"rev-vdW-DF2": -3.25, "r²SCAN+rVV10": -3.66, "optB88-vdW": -3.34, "RPBE": -1.61}}, "rise_of_the_top_from_the_clean_face_eV": {"rev-vdW-DF2": 0.75, "r²SCAN+rVV10": 0.81, "optB88-vdW": 0.68, "RPBE": 0.52, "range": "0.29 eV, 42% of their mean size (0.13 eV without RPBE)", "signs": "agree"}, "rates": {"about": "By transition-state theory, at kT/h over the highest in free energy of the top and the two sides, with no tunnelling, diffusion or count of equivalent paths. Where two fragments meet, a constant is per site, and is to be multiplied by both coverages. The adsorbate's atoms vibrate harmonically on a rigid slab, with imaginary modes and those under 50 cm⁻¹ raised to that, which understates the entropy of what is loosely bound. They leave out the layer's own vibrations and the entropy of its arrangements. The products apart have no energy here, so no rise to them is counted.", "°C": [200, 300, 400], "forward": {"rev-vdW-DF2_zero_point_change_to_the_top_eV": -0.01, "rev-vdW-DF2_prefactor_over_the_top_at_300_°C_per_s": "3.9e+12", "log10_rate_constant_per_s": {"rev-vdW-DF2": [11.6, 11.8, 11.9], "r²SCAN+rVV10": [11.9, 12.0, 12.1], "optB88-vdW": [11.6, 11.8, 11.9], "RPBE": [12.0, 12.1, 12.2], "range": [0.4, 0.3, 0.3], "range_without_RPBE": [0.3, 0.2, 0.2]}}, "from_the_gas": {"about": "Of an ideal gas that is trapped at every collision, and then either leaves or takes this step, on 15 sites a nm².", "collisions_per_site_and_s_at_10_Pa": [4600.0, 4100.0, 3800.0], "log10_chance_per_collision": {"rev-vdW-DF2": [0.0, 0.0, 0.0], "r²SCAN+rVV10": [0.0, 0.0, 0.0], "optB88-vdW": [0.0, 0.0, 0.0], "RPBE": [0.0, 0.0, 0.0], "range": [0.0, 0.0, 0.0], "range_without_RPBE": [0.0, 0.0, 0.0]}}}, "in_rev-vdW-DF2": {"apart": {"RhCl(PF3)2*": "Rh to 3 Zn; Cl to 1 Zn"}, "along_the_path": {"before": {"eV_against_the_top_on_the_structures_mesh": -0.1, "parting_Rh1–Cl2_Å": 2.6, "bonded": "Rh to 3 Zn; Cl to 1 Zn"}, "top": {"eV_against_the_top_on_the_structures_mesh": 0.0, "parting_Rh1–Cl2_Å": 3.28, "bonded": "Rh to 3 Zn; Cl to 2 Zn"}, "after": {"eV_against_the_top_on_the_structures_mesh": -0.04, "parting_Rh1–Cl2_Å": 3.93, "bonded": "Rh to 3 Zn; Cl to 3 Zn"}}, "at_the_top": {"bonds_to_the_slab_Å": {"Rh1–Zn(l)": [2.51, 2.53, 2.61], "Cl2–Zn(l)": [2.44, 2.51]}, "own_bonds_Å": {"Rh1–P4": 2.19, "F3–P4": 1.6, "P4–F5": 1.59, "P4–F6": 1.58, "Rh1–P8": 2.19, "F7–P8": 1.59, "P8–F9": 1.58, "P8–F10": 1.59}, "bader_charge_e": -1.04, "bader_charges_e": {"Rh1": -0.35, "Cl2": -0.57, "F3": -0.81, "P4": 2.35, "F5": -0.81, "F6": -0.79, "F7": -0.81, "P8": 2.35, "F9": -0.79, "F10": -0.81}, "work_function_eV": {"the_layer_alone": 4.65, "with_it": 5.26}, "wavenumbers_cm-1": "28i 23 25 30 35 41 62 67 73 80 118 160 173 194 196 204 264 271 336 342 345 352 476 489 761 773 779 787 794 838", "structure_Å": "Rh1 0.00 0.00 4.11; Cl2 -2.01 2.59 4.18; F3 -0.12 -3.11 5.18; P4 -0.68 -1.63 5.39; F5 -2.22 -2.03 5.48; F6 -0.42 -1.56 6.95; F7 1.38 2.74 5.39; P8 1.36 1.15 5.39; F9 1.28 0.96 6.96; F10 2.94 0.94 5.26; Zn(l) 1.56 -0.97 2.25; Zn(l) 0.35 1.43 2.08; Zn(l) -1.18 -1.05 2.14; Zn(l) -2.44 1.28 2.18; Zn(l) -1.10 3.77 2.16"}}, "notes": ["Where a top lies below the reactants or the products, the barrier is only the rise to the higher of those."], "doubts": ["Some of these results are doubtful; see the notes after them."], "notes_on_the_results": {"doubts": ["On PET-MAD 26 of 112 starts of RhCl(PF3)2* broke up, so it may split as it lands. Its state is only the lowest that stayed whole.", "On PET-MAD 12 of 64 starts of RhCl(PF3)2* on the clean face broke up, so it may split as it lands. Its state is only the lowest that stayed whole."]}, "run_times": ["a search for a fragment's layers with the learned potential PET-MAD (133 atoms): 1,267 s on 16 vCPUs (AMD EPYC).", "anneals by molecular dynamics, and relaxations with a learned potential, and not DFT (125 atoms): 46 s on one shared H100.", "relaxations with a learned potential, and not DFT (125 atoms): 1 s on one shared H100.", "rev-vdW-DF2 relaxation of a slab in our DFT code, 2 runs (125 atoms): 81 to 326 s each on 16 vCPUs (AMD EPYC, Intel Xeon).", "rev-vdW-DF2 single point on a slab in our DFT code, with a search for lower electronic states, 2 runs (125 atoms): 76 to 1,371 s each on 16 vCPUs (AMD EPYC, Intel Xeon).", "a search for a fragment's poses with the learned potential PET-MAD (135 atoms): 1,673 s on 16 vCPUs (AMD EPYC).", "a search for a step's saddles with the learned potential PET-MAD (135 atoms): 877 s on 16 vCPUs (AMD EPYC).", "rev-vdW-DF2 search for a saddle and its ends in our DFT code, with the learned potential PET-MAD choosing the steps (135 atoms): 3,126 s on 16 vCPUs (Intel Xeon).", "a run of our DFT code that needed more memory, 2 runs (125 to 135 atoms): 743 to 767 s each on 16 vCPUs (Intel Xeon).", "rev-vdW-DF2 single point on a slab in our DFT code, with a search for lower electronic states, 2 runs (125 to 135 atoms): 537 to 651 s each on 32 vCPUs (AMD EPYC).", "r²SCAN+rVV10 single point on a slab in our DFT code, with a search for lower electronic states, 2 runs (125 to 135 atoms): 414 to 585 s each on 16 vCPUs (AMD EPYC).", "optB88-vdW single point on a slab in our DFT code, with a search for lower electronic states, 2 runs (125 to 135 atoms): 171 to 271 s each on 16 vCPUs (Intel Xeon).", "RPBE single point on a slab in our DFT code, with a search for lower electronic states, 2 runs (125 to 135 atoms): 95 to 199 s each on 16 vCPUs (AMD EPYC, Intel Xeon).", "rev-vdW-DF2 force constants of an adsorbate by finite differences in our DFT code, 2 runs (135 atoms): 1,899 to 2,977 s each on 16 vCPUs (Intel Xeon)."]}